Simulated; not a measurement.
{"formula": "Nd3InC", "space_group": "Pm-3m", "property": "plasma frequency and Fermi velocity", "method": {"name": "r²SCAN", "program": "Our DFT code and BoltzTraP2 26.3.1", "known_error": "In our tests on 28 metals, its plasma frequencies missed the measured ones by 13% in the median and were mostly too high, most of all in the magnets Fe and FeSn, at 1.7 and 2.6 times the measured."}, "notes": ["BoltzTraP2 interpolated the bands from 6552 irreducible k-points. The sums over the Fermi surface are at 300 K, without spin–orbit coupling. The plasma frequency is Drude's, unscreened. All electrons are taken to have one mean free path λ, which isn't calculated. Correlations that make electrons heavier are left out.", "The remaining notes are on the crystal's structure and ground state.", "Nd is calculated as trivalent, with its 4f electrons held in the core, so their moment and levels are left out. Its PAW file is pslibrary's, regenerated with an added f projector that was set by agreement with VASP."], "caution": "The crystal's structure or ground state is in some doubt; see the notes after the results.", "values": {"plasma_frequency_eV": 1.51, "rms_fermi_velocity_1e5_m_per_s": 2.9, "resistivity_times_mean_free_path_1e-16_ohm_m2": 65.9}, "structure": {"cell": {"a": 5.132}, "sites": [["Nd", "3c", 0, 0.5, 0.5], ["In", "1a", 0, 0, 0], ["C", "1b", 0.5, 0.5, 0.5]], "relaxed_in": "r²SCAN", "starting_structure": "a measured one from the Crystallography Open Database"}, "ground_state": {"method": "r²SCAN", "program": "our DFT code", "energy_above_hull_meV_per_atom": 0, "magnetic_order_without_4f_moments": "none"}, "notes_on_the_results": {"notes": ["The remaining notes are on the crystal's structure and ground state.", "Learned potentials relaxed some other structures of this formula and put them higher, and DFT didn't calculate them, so one may still be lower."]}, "run_times": {"this_property": ["Our DFT code, r²SCAN single point with band energies, 9 runs (5 atoms, 500 k-points): from 6 s (bands at 35 k-points) to 18 s (bands at 320 k-points) on 4 vCPUs, summing to 2.1 min.", "Our DFT code, r²SCAN single point with band energies, 5 runs (5 atoms, 500 k-points): from 8 s (bands at 385 k-points) to 19 s (bands at 2,470 k-points) on 16 vCPUs, summing to 74 s.", "BoltzTraP2, band interpolation and Boltzmann transport, 6 runs (5 atoms, 7 bands): from 4 s (35 irreducible k-points) to 1.8 min (2,470 irreducible k-points) on 4 vCPUs (AMD EPYC), summing to 2.3 min.", "BoltzTraP2, band interpolation and Boltzmann transport (5 atoms, 7 bands, 6,552 irreducible k-points): 7.0 min on 32 vCPUs (AMD EPYC).", "Together these used 4.4 vCPU-hours."]}}